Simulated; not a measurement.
{"formula": "Li2CrVS4", "space_group": "C2/m", "property": "magnetic ground state among collinear orders", "method": {"name": "r²SCAN", "program": "dft", "known_error": "On insulators without a U in our tests, it told rightly whether a magnet has a net moment or is an antiferromagnet in 124 of 135, missed measured ordered moments by 0.4 μB on average, and gave an order to 9 of 22 that really have none. Its competing phases and elements may have used any of our builds. Put on one zero, their energies agreed within 0.13 meV per atom in nine of ten, but about one magnetic run in fifty ended in another state."}, "notes": ["The moments are spins alone, and a site's is that within a sphere whose radius is about 0.4 of its atom's shortest bond.", "A label such as S1 counts that element's sites, in the structure's order."], "caution": "Some of these results are doubtful; see the notes after them.", "structure": {"cell": {"a": 13.546, "b": 3.449, "c": 6.04, "beta": 116.56}, "sites": [["Li", "4i", 0.25, 0, 0.2507], ["Cr", "2a", 0, 0, 0], ["V", "2d", 0, 0.5, 0.5], ["S", "4i", 0.1135, 0, 0.7827], ["S", "4i", 0.3863, 0, 0.7224]], "relaxed_in": "r²SCAN", "starting_structure": "a calculated one from the Materials Project"}, "values": {"magnetic_order": "antiferromagnetic", "kind_of_order_is_decided_in_this_method": true, "net_moment_μB_per_formula_unit": 0.0, "site_moments_μB": {"Cr": [2.68, -2.68], "V": [1.67, -1.67], "S1": [0.05, -0.05, 0.02, -0.02]}, "list_of_orders": [{"order": "the ground state's order (spins opposed in all of the Cr–Cr pairs at 3.46 Å, none of the V–V pairs at 3.46 Å, half of the Cr–V pairs at 3.53 Å and half at 6.00 Å)", "energy_meV_per_magnetic_atom": -9.7}, {"order": "spins opposed in none of the Cr–Cr pairs at 3.46 Å, none of the V–V pairs at 3.46 Å, half of the Cr–V pairs at 3.53 Å and half at 6.00 Å", "energy_meV_per_magnetic_atom": -5.9}, {"order": "Cr opposed to V (spins opposed in none of the Cr–Cr pairs at 3.46 Å, none of the V–V pairs at 3.46 Å, all of the Cr–V pairs at 3.53 Å and all at 6.00 Å)", "energy_meV_per_magnetic_atom": -3.4}, {"order": "parallel spins", "energy_meV_per_magnetic_atom": 0}]}, "ground_state": {"method": "r²SCAN", "program": "dft", "energy_above_hull_meV_per_atom": 3}, "notes_on_the_results": {"notes": ["By their coarse meshes of k-points, the list's energies can be several meV off.", "Spins are opposed in all of the Cr–Cr pairs at 3.45 Å and in none of the V–V pairs at 3.45 Å.", "This is the lowest state found from 12 collinear starts. The list's distances and energies, per Cr or V atom, are from rougher runs with fewer k-points, on the structure relaxed from parallel spins. With the two compared states relaxed and with the full k-points, this state lies 24 meV per Cr or V atom below parallel spins. The list leaves out further states, from −2.5 up. In the list, the states at −3.4 and 0 are metals.", "In its magnetic order, a distortion shifts atoms by up to 0.06 Å, which is averaged out in the structure that is given. Before that averaging, V has 6 S (2 at 2.41, 2 at 2.45 and 2 at 2.46 Å).", "Without a U, the gap in r²SCAN of a compound with moments on an open d shell can be several times too narrow."]}}